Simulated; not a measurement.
{"series": "Loss of NH3 from MCp(CO)(NH3) as a neutral molecule, in the gas", "what_changes": "the central atom, M", "about": "These values are gathered from the members' own records, and the series may have further members that aren't given here. A pair of members is compared in the methods that have both. The methods disagree on it if two put it in opposite orders, each by more than any stated margin, and it's otherwise too close to tell if one is within that margin. Signs are counted likewise. A percentage is null where the mean size is within the margin. Agreement between methods doesn't show that they're right.", "quantities": [{"quantity": "the reaction's enthalpy at 298 K, in kJ/mol", "methods_and_checks": ["Single points, in Gaussian bases, on PBE0-D3(BJ) structures, with shared vibrational and spin–orbit terms. CCSD(T) is in a triple-zeta basis, with MP2's correction to quadruple zeta. A member may never have been made. The check that follows covers only the members that are marked as within it. On 25 measured binding enthalpies of neutral ligands (mostly CO on transition metals, and amines and ethers on group 13), ωB97M-V is off by a mean of 13 kJ/mol (12%), and misses the marks that were set beforehand."], "members": [{"member": "CoCp(CO)(NH3)", "note": "It's within the check. The methods disagree on the spin of CoCp(CO)(NH3): the singlet is lower in r²SCAN-D4 and ωB97M(2). Every value is for the triplet. CCSD(T) is unsure for CoCp(CO), whose T1 diagnostic is 0.040.", "ωB97M-V": 50.8, "PBE0-D3(BJ)": 49.6, "r²SCAN-D4": 50.5, "ωB97M(2)": 49.6, "CCSD(T)": 50.8}, {"member": "IrCp(CO)(NH3)", "note": "In ωB97M-V the broken-symmetry singlet (a mixture of spins, with ⟨S²⟩ = 0.63 in ωB97M-V) of IrCp(CO) is only 8 kJ/mol higher, which is too little to be sure of its spin.", "ωB97M-V": 145.9, "PBE0-D3(BJ)": 146.4, "r²SCAN-D4": 136.1, "ωB97M(2)": 164.5, "CCSD(T)": 155.6}], "agreement": {"margin": 4.0, "all methods": {"on_each_member's_sign": {"agree": 2, "disagree": 0}, "on_each_pair's_order": {"agree": 1, "disagree": 0}}, "PBE0-D3(BJ) against ωB97M-V": {"on_each_member's_sign": {"agree": 2, "disagree": 0}, "on_each_pair's_order": {"agree": 1, "disagree": 0}, "mean_difference": -0.35, "mean_absolute_difference_as_percent_of_the_mean_size": 0.9, "mean_absolute_difference_in_changes_between_members_as_percent_of_their_mean_size": 1.8}, "r²SCAN-D4 against ωB97M-V": {"on_each_member's_sign": {"agree": 2, "disagree": 0}, "on_each_pair's_order": {"agree": 1, "disagree": 0}, "mean_difference": -5.05, "mean_absolute_difference_as_percent_of_the_mean_size": 5.1, "mean_absolute_difference_in_changes_between_members_as_percent_of_their_mean_size": 10.0}, "ωB97M(2) against ωB97M-V": {"on_each_member's_sign": {"agree": 2, "disagree": 0}, "on_each_pair's_order": {"agree": 1, "disagree": 0}, "mean_difference": 8.7, "mean_absolute_difference_as_percent_of_the_mean_size": 10.1, "mean_absolute_difference_in_changes_between_members_as_percent_of_their_mean_size": 20.8}, "CCSD(T) against ωB97M-V": {"on_each_member's_sign": {"agree": 2, "disagree": 0}, "on_each_pair's_order": {"agree": 1, "disagree": 0}, "mean_difference": 4.85, "mean_absolute_difference_as_percent_of_the_mean_size": 4.9, "mean_absolute_difference_in_changes_between_members_as_percent_of_their_mean_size": 10.2}}}, {"quantity": "the length of the bond that breaks, in Å", "methods_and_checks": ["Relaxed in PBE0-D3(BJ), in the DFT code. On 33 measured gas-phase bond lengths, PBE0-D3(BJ) is off by a mean of 0.009 Å (0.5%), and passes the marks that were set beforehand."], "members": [{"member": "CoCp(CO)(NH3)", "PBE0-D3(BJ)": 2.185}, {"member": "IrCp(CO)(NH3)", "PBE0-D3(BJ)": 2.123}]}]}